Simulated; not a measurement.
{"formula": "MgAl2C2", "space_group": "P-3m1", "property": "lattice thermal conductivity", "of": {"temperature_K": 300}, "method": {"name": "the phonons' Boltzmann equation with three-phonon, four-phonon and isotope scattering, and wave-like tunnelling between branches, on forces from r²SCAN", "program": "The DFT code, phono3py 4.13 and FourPhonon 1.3, with our own scripts for the force constants", "known_error": "In our test of r²SCAN near 300 K on 44 crystals that are bonded in three dimensions, it lay typically 13% above single crystals' measured values and 50% above polycrystals', and one in ten was off by a factor of 2."}, "notes": ["The crystal is taken as perfectly ordered, and any mixing of its elements on one kind of site, as in a solid solution, would usually lower the conductivity, and greatly if their masses differ widely.", "The conductivity is a mean over directions, for the perfect lattice as it is at 0 K, whether or not that survives to this temperature.", "The force constants were fitted to the forces in 114 randomly displaced supercells, with Born charges found by perturbation theory with r²SCAN.", "The strongest bonds set the cubic forces' share, which says little of a loosely held atom.", "The carriers' medians are weighted by the heat that each mode carries, and that of the free path needn't be the product of the other two. These medians follow whichever modes still carry the heat, so more scattering can raise them.", "Branches are counted from the lowest at each wavevector.", "The phonons' mesh has 2,601 wavevectors, and a listed mode's share of the heat is that of all its equivalent wavevectors together. The modes nearest Γ also stand for the longer waves that the mesh misses, so their shares, and those of the lowest frequencies, depend on the mesh.", "Tunnelling between branches is in the conductivity, and is left out of the shares of the heat and of the medians.", "The grains' walls are taken to scatter every phonon. The values by axis within one grain have the bulk crystal's tunnelling.", "Wavevectors q are in the reciprocal axes of the conventional cell.", "The remaining notes are on the crystal's structure and ground state.", "The gap in r²SCAN is typically 20 to 30% too narrow, by our tests."], "structure": {"cell": {"a": 3.373, "c": 5.785}, "sites": [["Mg", "1a", 0, 0, 0], ["Al", "2d", "1/3", "2/3", 0.3506], ["C", "2d", "1/3", "2/3", 0.7296]], "relaxed_in": "r²SCAN", "starting_structure": "a measured one from the Crystallography Open Database"}, "values": {"conductivity_W_per_m_K": 19, "conductivity_by_axis_W_per_m_K": {"a": 22, "b": 22, "c": 14}, "isotopically_pure_conductivity_W_per_m_K": 20, "conductivity_in_100_nm_grains_W_per_m_K": 13, "conductivity_by_axis_within_one_100_nm_grain_W_per_m_K": {"a": 14, "b": 14, "c": 10}, "frequency_below_which_heat_is_carried_in_100_nm_grains_cm-1": {"50%": 190, "90%": 423}, "percent_of_heat_by_the_lowest_three_branches_in_100_nm_grains": 58, "lattice_thermal_diffusivity_mm2_per_s": 7.7, "isochoric_heat_capacity_MJ_per_m3_K": 2.53, "heat_carriers": {"median_free_path_nm": 29, "median_speed_km_per_s": 6.1, "median_lifetime_ps": 4.7, "percent_of_heat_capacity_that_carries_half_the_heat": 1.6}, "frequency_below_which_heat_is_carried_cm-1": {"50%": 145, "90%": 379}, "percent_of_heat_by_frequency_cm-1": {"0 to 50": 6, "50 to 100": 27, "100 to 150": 19, "150 to 200": 15, "200 to 250": 9, "250 to 300": 9, "300 to 350": 5, "350 to 400": 3, "400 to 450": 4, "over 450": 5}, "percent_of_heat_by_branch": {"1": 16, "2": 28, "3": 26, "4": 11, "5": 5, "6": 2, "7 to 15": 12}, "modes_that_carry_the_most_heat": [{"branch": 3, "at": "q = (1/17, 0, 0)", "equivalent_wavevectors": 6, "frequency_cm-1": 74, "speed_km_per_s": 11, "lifetime_ps": 46, "percent_of_heat": 9.2}, {"branch": 2, "at": "q = (1/17, 0, 0)", "equivalent_wavevectors": 6, "frequency_cm-1": 44, "speed_km_per_s": 7.0, "lifetime_ps": 56, "percent_of_heat": 4.5}, {"branch": 2, "at": "q = (1/17, 0, 1/9)", "equivalent_wavevectors": 6, "frequency_cm-1": 70, "speed_km_per_s": 7.4, "lifetime_ps": 27, "percent_of_heat": 2.0}, {"branch": 1, "at": "q = (1/17, 0, 1/9)", "equivalent_wavevectors": 6, "frequency_cm-1": 60, "speed_km_per_s": 6.9, "lifetime_ps": 30, "percent_of_heat": 1.9}, {"branch": 2, "at": "q = (1/17, 1/17, 1/9)", "equivalent_wavevectors": 12, "frequency_cm-1": 86, "speed_km_per_s": 7.8, "lifetime_ps": 14, "percent_of_heat": 1.8}, {"branch": 3, "at": "q = (0, 1/17, 1/9)", "equivalent_wavevectors": 6, "frequency_cm-1": 98, "speed_km_per_s": 11, "lifetime_ps": 11, "percent_of_heat": 1.8}, {"branch": 3, "at": "q = (1/17, 1/17, 1/9)", "equivalent_wavevectors": 12, "frequency_cm-1": 136, "speed_km_per_s": 10, "lifetime_ps": 6.3, "percent_of_heat": 1.5}, {"branch": 3, "at": "q = (1/17, 1/17, 0)", "equivalent_wavevectors": 6, "frequency_cm-1": 123, "speed_km_per_s": 10, "lifetime_ps": 12, "percent_of_heat": 1.4}], "heat_capacity_weighted_anharmonic_linewidth_percent_of_frequency": 1.5, "cubic_forces_at_classical_thermal_displacements_percent_of_harmonic": 13, "four_phonon_percent_of_heat_carrying_phonons_scattering": 8, "tunnelling_percent_of_conductivity": 2}, "ground_state": {"method": "r²SCAN", "program": "dft", "energy_above_hull_meV_per_atom": 0, "magnetic_order": "none"}, "notes_on_the_results": {"notes": ["The conductivity would be 9% higher without four-phonon scattering, and 1% lower in the relaxation-time approximation.", "Our own correction for the longest sound waves, which phono3py's mesh samples poorly, gives 10% of the conductivity.", "Tunnelling isn't calculated again for the mean values without four-phonon scattering, with one isotope of each element and in grains, but is held at 0.41 W/(m K).", "By the fitted force constants, the lowest optical mode at Γ is 220 cm⁻¹, moving the atoms mostly perpendicular to c, with 76% of its kinetic energy on Mg and 16% on Al; and the lowest mode of the waves that double the cell, at A, is 126 cm⁻¹, moving the atoms mostly perpendicular to c, with 69% of its kinetic energy on Al and 31% on C.", "A separate calculation of its harmonic spectrum, by frozen waves, found no imaginary mode at its own wavevectors."]}, "run_times": {"this_property": ["Drawing of randomly displaced supercells: 1 s on 4 vCPUs (AMD EPYC).", "r²SCAN single point, 114 runs: from 7 s to 13 s (both of those: 30 atoms, 15 k-points) on 4 vCPUs (AMD EPYC), summing to 18 min.", "r²SCAN single point, 4 runs (30 atoms): from 6 s to 7 s (both of those: 42 k-points) on 16 vCPUs (AMD EPYC), summing to 25 s.", "r²SCAN DFPT permittivity and Born charges with their ground state (5 atoms, 196 k-points, further k-points of its own for the field's response): 12 s on 4 vCPUs (AMD EPYC).", "phono3py and FourPhonon, phonon Boltzmann transport with three-phonon scattering and randomly sampled four-phonon processes, after a fit of force constants to given forces (5 atoms, 2,601 three-phonon q-points): 2.5 min on 16 vCPUs (Intel Xeon).", "Together these used 2.0 vCPU-hours."]}}